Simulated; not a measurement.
{"step": "the O vacancy + H₂ → 2 H on its cations", "site": "a vacancy of O", "place": "3.7 Å into the amorphous Al₂O₃ from interface 1, monolayer MoS₂ under amorphous Al₂O₃", "stack": "amorphous Al₂O₃ on monolayer MoS₂", "series": ["the reactions of one O vacancy (at O154, a vacancy of O) in a stack of amorphous Al₂O₃ on monolayer MoS₂, by the reagent", "the step the O vacancy + H₂ → 2 H on its cations, at the O vacancy of amorphous Al₂O₃ in a stack of amorphous Al₂O₃ on monolayer MoS₂, by its depth at interface 1, monolayer MoS₂ under amorphous Al₂O₃"], "model": "The clean cell has 210 atoms and is 12.7 × 11.0 Å in the plane. It repeats 6 Å of monolayer MoS₂ and 13 Å of amorphous Al₂O₃, with no vacuum. The periodic stack alternates unstrained monolayer MoS₂ with amorphous Al₂O₃, whose outermost O atoms are 11 Å apart, across van der Waals gaps. The oxide's faces have 2.9 hydroxyl groups per nm². The oxide was melted and quenched alone, between flat walls, on the learned potential NEP89, and then annealed on the learned potential PET-MAD, while a restraint kept the film from polarising along the normal. This one was chosen from 8 that r²SCAN+rVV10 relaxed, by their energies, gaps, built-in fields and odd coordinations. r²SCAN+rVV10 aged it by keeping whichever of 168 local disturbances lowered it, and relaxed its atoms and its period. It is one model of many possible local structures. The disorder of so small a cell leaves a built-in field of about 0.4 V/nm in the film, in HSE06, which shifts its levels with depth.", "method": "Plane-wave PAW DFT in our DFT code, with waves that fade out about a cutoff of 510 eV and end at 561, the one k-point (¼, ¼, ¼) and 0.01 eV of Gaussian smearing. A model of springs sketched routes for this step, with its possible partners and the sides from which they meet. PET-MAD and another learned potential followed those, and proposed 3 routes. The meta-GGA r²SCAN took a single point at each one's top, and relaxed the ends of the lowest 2, with all atoms free in a fixed lattice. It ran a climbing-image nudged elastic band of five inner images on 2 of them, and the one with about the lowest top is given, with a preference for the named bonds and for low ends. The values in the screened hybrid HSE06, the double range-separated hybrid HISS and the GGA RPBE are single points on r²SCAN's structures. In this stack r²SCAN has rVV10 and HSE06 has D3(BJ), and the others have no dispersion. The periodic images of each stage's fitted dipole are removed by this study's own model of layered dielectrics. In the model that corrects for periodic images, the sheet has its bulk crystal's permittivities over one layer's spacing, and a further 0.6 Å of vacuum, with smoothed edges, parts it from the insulator on each side. That width was fitted to the far atoms' potentials in 58 charged states of such stacks with glasses, and in five with h-BN. Every functional's start, top and end were solved with a search for lower electronic states. This is one step at one site of one model, and another mechanism can be lower. The energies have no vibrations, tunnelling or temperature.", "known_errors": "Against 10 measured activation energies of H₂'s reaction with dangling bonds and of the H's loss, with zero-point terms, HSE06 was 0.35 eV off on average (16% of their size). That missed our marks, but beat predicting no change between like cases. The others' mean misses were: HISS 0.36 eV (17%), r²SCAN 0.39 eV (18%). At the Si and Ge of a channel, its barriers counted from H₂ in the gas were on average 0.33 eV too low (21%), and its energies to free an H atom 0.48 eV too high (18%). Some of the measured barriers count from H₂ dissolved in the oxide, which could move that first error by 0.1 eV (6%) either way. Those are all in Si, SiGe, SiC or SiO₂, and no other material's, passivant's or step's energy was checked. In 162 cases drawn at random, a wider search from another seed found a top over 0.1 eV lower in r²SCAN for 11, by up to 1.05 eV (65% of its barrier). In 124 cases, VASP's r²SCAN barrier on the same structures differed by 0.01 eV on average (0.9%). A site alone was relaxed once from the clean stack's structure, with no search for lower forms. ", "notes": ["In r²SCAN the program warned that an end may lie above its minimum, which would make the barrier from it too low.", "In r²SCAN an atom over 5 Å away moves by over 0.4 Å between the ends, so the energies may include a change in the stack itself.", "The hybrids' values are single points on r²SCAN's path.", "In HSE06, r²SCAN and RPBE the start has two electrons in the stack's own bands, or on atoms further from the site. Its energy then may depend on this thin cell, so no barrier or reaction energy uses it.", "In HSE06, HISS, r²SCAN and RPBE the top has an electron in the stack's own bands, or on atoms further from the site. Its energy then may depend on this thin cell, so no barrier or reaction energy uses it.", "In HISS the start has an electron in the stack's own bands, or on atoms further from the site. Its energy then may depend on this thin cell, so no barrier or reaction energy uses it."], "conventions": "The reaction energy is the end's less the start's. Each is this route's own local minimum, with the reactants or the products side by side, and their lowest form can lie well under it. Atoms keep their numbers in the clean stack, but for added ones and the site's own H, which follow those, and z runs across the layers. Each near atom is given in one periodic image, so a bond may cross the cell's edge. An IAO charge is an atom's charge in our DFT code's intrinsic atomic orbitals.", "bonds_in_r²SCAN": {"broken": ["S4–Al82", "Al49–O129", "Al75–O133", "Al99–O135", "H211–H212"], "formed": ["Al60–H211", "Al64–O137", "Al82–H212", "Al99–H211", "Al99–H212", "Al102–O137", "Al108–O135"]}, "eV over the neutral site alone and H₂ in the gas": {"end": {"HSE06": -0.43, "HISS": -0.35, "r²SCAN": -0.46, "RPBE": 0.12}}, "paths": {"r²SCAN": {"note": "These energies are of the electronic state that the band followed. With the atoms unmoved, the search for lower states lowered the top by 0.45 eV. Only the start, top and end were searched.", "distance_along_it_angstrom": [0.0, 1.47, 3.78, 4.87, 6.53, 8.68, 10.98], "uncorrected_energy_eV": [0.0], "lengths_angstrom": {"S4–Al82": [2.38, 2.38, 2.37, 2.37, 3.13, 3.33, 3.36], "Al49–O129": [2.16, 2.16, 2.15, 2.16, 2.1, 2.14, 2.51], "Al60–H211": [3.86, 2.99, 2.33, 2.37, 1.88, 1.76, 1.75], "Al64–O137": [2.44, 2.43, 2.42, 2.42, 2.5, 2.54, 2.13], "Al75–O133": [2.12, 2.09, 2.1, 2.11, 2.26, 2.49, 2.54], "Al82–H211": [3.03, 3.41, 2.91, 2.76, 2.48, 2.04, 2.41], "Al82–H212": [3.73, 2.86, 2.73, 2.86, 1.76, 1.67, 1.73], "Al99–O135": [1.83, 1.83, 1.83, 1.83, 1.86, 1.91, 3.03], "Al99–H211": [3.44, 3.08, 2.51, 2.36, 2.3, 2.14, 1.69], "Al99–H212": [3.5, 2.99, 2.36, 2.48, 2.54, 3.67, 1.93], "Al102–O137": [2.7, 2.7, 2.7, 2.7, 2.57, 2.44, 2.21], "Al108–O135": [2.71, 2.7, 2.7, 2.7, 2.65, 2.63, 2.12], "H211–H212": [0.75, 0.75, 0.75, 0.75, 1.1, 2.38, 2.02]}}}, "hydrogen's_vibrations_in_r²SCAN": {"moving_atoms_with_all_others_held": ["H211", "H212"], "harmonic_modes_per_cm": {"start": [121, 245, 381, 432, 502, 4329], "top": [148, 497, 698, 735, 808, 1214], "end": [788, 927, 964, 1260, 1435, 1827]}, "note": "The top's unstable mode needs atoms that are held here, so it isn't among these, and the top's zero-point term keeps a mode too many.", "zero_point_energy_to_add_eV": {"barrier": {"H": -0.118, "D": -0.084}, "reverse_barrier": {"H": -0.192, "D": -0.136}, "reaction_energy": {"H": 0.074, "D": 0.052}}}, "electrons_in_HSE06": {"gap of monolayer MoS₂, eV": 2.12, "start": {"iao_charges": {"H211": 0.03, "H212": 0.0, "Al99": 1.32, "Al82": 1.2, "Al60": 1.34}, "hirshfeld_spins": {"Mo41": -0.46, "Mo9": 0.29, "Mo29": -0.22, "Mo20": 0.17}}, "top": {"iao_charges": {"H211": -0.11, "H212": -0.1, "Al99": 1.28, "Al82": 1.21, "Al60": 1.22}, "hirshfeld_spins": {"H211": -0.21, "H212": -0.2, "Al82": -0.15, "Al60": -0.13}}, "end": {"iao_charges": {"H211": -0.28, "H212": -0.27, "Al99": 1.15, "Al82": 1.22, "Al60": 1.25}, "localised orbitals over the valence edge of monolayer MoS₂": [{"eV": -0.15, "spin": "both", "filling": 1.0, "largest_shares": {"H212": 0.13, "O136": 0.13, "H211": 0.09, "Mo9": 0.03}}, {"eV": -0.01, "spin": "both", "filling": 1.0, "largest_shares": {"O136": 0.15, "H212": 0.14, "H211": 0.08, "Mo6": 0.04}}]}}, "ends_in_r²SCAN": {"start": [{"atom": "H211", "bonds_angstrom": {"H212": 0.747}}, {"atom": "H212", "bonds_angstrom": {"H211": 0.747}}, {"atom": "Al99", "bonds_angstrom": {"O129": 1.789, "O135": 1.828, "O184": 1.832, "O122": 1.846, "O137": 1.851}}, {"atom": "Al82", "bonds_angstrom": {"O136": 1.683, "O134": 1.752, "O124": 1.814, "S4": 2.377}, "bond_angles_degrees": [86.8, 91.2, 112.0, 121.5, 122.1, 126.4]}, {"atom": "Al60", "bonds_angstrom": {"O115": 1.809, "O140": 1.82, "O195": 1.854, "O147": 1.897, "O148": 1.905}}], "end": [{"atom": "H211", "bonds_angstrom": {"Al99": 1.689, "Al60": 1.747}, "bond_angles_degrees": [137.7]}, {"atom": "H212", "bonds_angstrom": {"Al82": 1.73, "Al99": 1.926}, "bond_angles_degrees": [109.2]}, {"atom": "Al99", "bonds_angstrom": {"H211": 1.689, "O129": 1.819, "O122": 1.826, "O184": 1.886, "H212": 1.926, "O137": 2.071}}, {"atom": "Al82", "bonds_angstrom": {"H212": 1.73, "O136": 1.731, "O134": 1.778, "O124": 1.833}, "bond_angles_degrees": [84.7, 86.1, 106.5, 116.0, 133.9, 137.3]}, {"atom": "Al60", "bonds_angstrom": {"H211": 1.747, "O140": 1.818, "O115": 1.847, "O195": 1.902, "O148": 1.905, "O147": 2.128}}]}, "near_atoms_in_r²SCAN_angstrom": {"start": {"H212": [-1.94, -0.19, 0.15], "H211": [-1.47, -0.24, -0.43], "Al82": [1.01, 0.38, -2.07], "Al99": [0.71, -1.94, 1.62], "O136": [0.22, -1.08, -1.73], "O134": [0.52, 1.97, -1.53], "O137": [1.91, -1.92, 0.21], "Al60": [0.43, 2.21, 1.87], "O115": [-0.97, 2.5, 0.77], "O129": [-0.51, -2.81, 0.64], "Al64": [-0.03, -2.62, -1.09], "O124": [2.64, 0.75, -1.37], "O122": [-0.54, -1.07, 2.66], "O140": [1.82, 2.67, 0.8], "O195": [-0.9, 1.63, 3.03], "Al88": [2.32, 2.52, -0.92], "O148": [1.46, 1.06, 3.0], "O184": [2.11, -1.4, 2.67], "O199": [-1.77, -3.08, -1.42], "Al93": [-0.16, 0.25, 3.86], "Al59": [-2.24, 2.44, 2.17], "O118": [-3.55, 1.56, 1.14], "O149": [-3.13, -2.13, 1.44], "Al102": [3.86, -0.42, -0.89], "Al49": [-2.57, -3.28, 0.19], "Al108": [3.3, -2.04, 1.43], "Al85": [-3.98, 1.47, -0.59], "O135": [1.23, -3.55, 2.31], "S4": [0.67, 0.08, -4.4], "O147": [0.88, 3.65, 3.02], "Al87": [-0.15, -4.52, 1.61], "Al76": [2.23, 4.24, 1.65], "Al79": [2.17, 2.47, 3.95], "Al75": [-0.57, 4.39, 3.94], "O133": [0.55, 5.05, 5.61]}, "top, those over 0.1 Å from the start": {"H212": [0.0, 0.0, 0.0], "H211": [0.45, 0.34, 0.94], "Al82": [0.89, 0.21, -1.5], "Al99": [0.74, -1.85, 1.58], "O136": [0.47, -1.32, -2.13], "Al60": [0.5, 2.01, 1.81], "O129": [-0.47, -2.71, 0.56], "Al64": [0.02, -2.66, -1.17], "O124": [2.63, 0.68, -1.22], "O122": [-0.5, -1.15, 2.76], "O148": [1.53, 1.05, 3.1], "Al49": [-2.48, -3.23, 0.21], "S4": [0.42, 0.09, -4.59], "O133": [0.61, 5.06, 5.69]}, "end, those over 0.1 Å from the start": {"H212": [-0.24, -0.54, -0.2], "H211": [0.94, 0.49, 1.07], "Al82": [0.93, 0.11, -1.31], "Al99": [0.66, -1.15, 1.39], "O136": [0.68, -1.33, -2.23], "O134": [0.55, 1.84, -1.47], "O137": [2.06, -1.78, 0.0], "Al60": [0.57, 2.03, 1.8], "O129": [-0.1, -2.7, 0.83], "Al64": [0.31, -2.5, -0.97], "O124": [2.66, 0.67, -1.13], "O122": [-0.57, -0.87, 2.71], "O140": [1.94, 2.73, 0.83], "O195": [-0.79, 1.78, 3.11], "O148": [1.56, 1.14, 3.17], "O199": [-1.51, -2.82, -1.26], "Al93": [-0.11, 0.36, 3.94], "Al59": [-2.14, 2.48, 2.16], "O149": [-3.05, -2.04, 1.44], "Al102": [3.8, -0.6, -0.71], "Al49": [-2.49, -3.19, 0.2], "Al108": [3.16, -2.26, 1.47], "O135": [1.89, -3.78, 2.22], "S4": [0.31, -0.06, -4.61], "O147": [0.98, 3.71, 3.05], "Al87": [0.22, -4.32, 1.64], "Al79": [2.2, 2.57, 4.02], "Al75": [-0.55, 4.41, 3.76], "O133": [0.69, 5.17, 5.85]}}, "other_routes_in_r²SCAN": ["Its top lies 0.14 eV over the given one's."], "run_times": ["r²SCAN relaxation in our DFT code (210 atoms): 71 s on 16 vCPUs (AMD EPYC).", "r²SCAN single point with a search for lower states in our DFT code, 5 runs (209 to 211 atoms): 210 to 1,795 s each on 16 vCPUs (AMD EPYC, Intel Xeon).", "sketches of the reaction's routes from a model of springs: 4 s on 2 vCPUs (AMD EPYC).", "searches for saddles and their ends with a learned potential, and not DFT (211 atoms): 71 s on one shared H100.", "r²SCAN single point in our DFT code, 3 runs (211 atoms): 33 to 50 s each on 16 vCPUs (AMD EPYC).", "r²SCAN relaxation of a reaction's end in our DFT code, 7 runs (209 to 211 atoms): 80 to 956 s each on 16 vCPUs (AMD EPYC, Intel Xeon).", "search of the reaction's routes with the learned potential PET-MAD (211 atoms): 1,279 s on 16 vCPUs (AMD EPYC).", "r²SCAN elastic band in our DFT code, 2 runs (211 atoms): 1,674 to 4,611 s each on 16 vCPUs (Intel Xeon, Intel Xeon 6975P-C).", "HSE06 single point with a search for lower states in our DFT code (211 atoms): 7,704 s on 16 vCPUs (Intel Xeon).", "HSE06 single point with a search for lower states in our DFT code, 4 runs (209 to 211 atoms): 34 to 84 s each on one H100.", "HISS single point with a search for lower states in our DFT code, 4 runs (209 to 211 atoms): 56 to 267 s each on one H100.", "HISS single point with a search for lower states in our DFT code (210 atoms): 2,849 s on 16 vCPUs (AMD EPYC 9755).", "RPBE single point with a search for lower states in our DFT code, 5 runs (209 to 211 atoms): 76 to 424 s each on 16 vCPUs (AMD EPYC, Intel Xeon).", "r²SCAN displacements of hydrogen in our DFT code, 3 runs (211 atoms): 205 to 318 s each on 16 vCPUs (AMD EPYC)."]}